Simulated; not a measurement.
{"formula": "Y4W2Al3C3", "space_group": "C2/c", "property": "orbital make-up of the electronic states", "method": {"name": "r²SCAN, with Löwdin's projections of the states", "program": "our DFT code", "known_error": "In our tests on 61 crystals, our DFT code and VASP agreed within 0.05 eV on a centre and 1 point on a share nine times in ten, but another choice of orbitals often changes a share by 10 to 60% of itself, and typically moves a centre by 0.1 eV, or by 0.3 for an early metal's d and 0.7 for a metal's p."}, "notes": ["Our DFT code projects the states on free atoms' orbitals, made orthogonal by Löwdin's method, and our own script averages over energy, so counts and shares are approximate.", "A shell's centre is the mean energy of the middle 80% of its filled states, over all its element's atoms, and its marks are the means around their 10% and 90% points. Its count includes its share of the bonds, so a formally empty shell has one too.", "Energies are from the Fermi level, and states are counted down to −17 eV. A shell may have gaps between its marks, so its centre is a mean and needn't be a level. Weight in a distant band can pull a mark far out, and the centre too.", "Densities of states are of both spins, and are converged to about 5%, except beside narrow peaks and in dips. Those at the Fermi level are averaged over about 0.1 eV, so beside a steep edge they take in its tail.", "The rest of the states lies in shells that aren't named, such as most elements' outer s, or in no orbital, as between the atoms. Most metals' empty p shells aren't projected on, so their neighbours' counts and shares take in part of that weight.", "The d shell of Y is wide enough to take in part of the neighbours' states, so its weight in the filled states and at the Fermi level can be too high.", "These states are calculated without spin–orbit coupling, which would split W 5d."], "values": {"filled_shells": {"Y 4d": {"electrons_per_atom": 2.1, "centre_eV": -2.47, "lower_mark_eV": null, "upper_mark_eV": -0.5}, "W 5d": {"electrons_per_atom": 4.7, "centre_eV": -2.99, "lower_mark_eV": null, "upper_mark_eV": -0.7}, "Al 3p": {"electrons_per_atom": 2.2, "centre_eV": -2.49, "lower_mark_eV": -6.1, "upper_mark_eV": -0.7}, "C 2p": {"electrons_per_atom": 3.2, "centre_eV": -3.43, "lower_mark_eV": -4.9, "upper_mark_eV": -1.7}}, "states_at_the_fermi_level_per_eV_per_atom": 0.45, "mean_states_per_eV_per_atom_in_ranges_from_the_fermi_level": {"−1.5 to 0 eV": 0.53, "−0.3 to 0 eV": 0.45, "0 to 0.3 eV": 0.42, "0 to 1.5 eV": 0.39}, "shares_at_the_fermi_level_percent": {"Y 4d": 38, "W 5d": 31, "Al 3p": 15, "C 2p": 10, "the rest": 7}, "states_at_the_fermi_level_per_eV_per_atom_of_its_element": {"Y 4d": 0.51, "W 5d": 0.83, "Al 3p": 0.27, "C 2p": 0.18}}, "structure": {"cell": {"a": 10.202, "b": 5.982, "c": 14.336, "beta": 104.61}, "sites": [["Y", "8f", 0.1183, 0.0705, 0.1016], ["Y", "8f", 0.2078, 0.0915, 0.3982], ["W", "8f", 0.0641, 0.4111, 0.9287], ["Al", "4e", 0, 0.8289, 0.25], ["Al", "8f", 0.1246, 0.4582, 0.2463], ["C", "4c", 0.25, 0.25, 0], ["C", "8f", 0.0737, 0.2787, 0.4999]], "relaxed_in": "r²SCAN", "starting_structure": "a calculated one from the Open Quantum Materials Database"}, "ground_state": {"method": "r²SCAN", "program": "our DFT code", "energy_above_hull_meV_per_atom": 74, "magnetic_order": "none"}, "notes_on_the_results": {"notes": ["Part of Y 4d lies far down, among the s bands, which pull its lower mark down to −7.6 eV, so that isn't given as a value.", "Part of W 5d lies far down, among the s bands, which pull its lower mark down to −6.9 eV, so that isn't given as a value.", "Within 1.5 eV of the Fermi level the density of states, per eV and atom and averaged over about 0.1 eV, is highest (0.87) at −1.40 eV. It stays above half of that from −1.63 to −0.68 eV, which reaches beyond those 1.5 eV. Within 1.5 eV of the Fermi level it is lowest (0.18) at +0.70 eV."]}, "run_times": {"this_property": ["Our DFT code, r²SCAN single point with density of states (24 atoms, 7×7×7 k-mesh, 13×13×13 k-mesh for the density of states): 9.3 min on 16 vCPUs (AMD EPYC)."]}}